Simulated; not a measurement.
{"fragment": "cyclo[C(CH2)CCHCHCH]", "formula": "C6H5", "face": "ScSi(010)", "about": "Part of a network of reactions for the thermal atomic layer deposition of ScSi on itself. The slab was cut from the crystal at rev-vdW-DF2's lattice (a = 3.975, b = 9.870, c = 3.658 Å), and is 7.6 Å thick, with its lowest 50% of atoms held and Sc and Si outermost. In rev-vdW-DF2 it had the lowest surface energy of 26 endings of 9 low-index faces that aren't polar, each in its smallest cell, at chemical potentials midway between those of the film's equilibria with its two neighbouring solids. In rev-vdW-DF2's tests of this slab with Cl, CO and an adatom, a finer k-mesh than the energies' moved an energy of adsorption by up to 0.01 eV (0.6%), a wider cell (where the site was the same) by 0.007 eV (0.3%), and more held layers by 0.02 eV (1.1%), where the percentages are of those energies' mean size. Its low work function can bring the program's warning of density in the vacuum, but 7.5 Å more vacuum moved the energies of HN(CH₃)₂, CH₃ and Br by at most 0.001 eV (0.1% of their binding).", "method": "Plane-wave PAW DFT. rev-vdW-DF2 made the structures and vibrations, from starts that learned potentials proposed, and r²SCAN+rVV10, optB88-vdW and RPBE are single points on those structures. optB88-vdW is close kin to rev-vdW-DF2, so their agreement shows little, and RPBE has no dispersion, so it binds large fragments too weakly. A star marks what is adsorbed. Each fragment is alone in its cell on a clean face, where a film that grows is crowded and rough. Energies are electronic, with no zero-point energy unless they say so. The slab is Sc32Si32, with its lowest 32 atoms held, in a cell of 1.16 nm² by 25 Å, with a dipole correction. Its k-mesh is 2×2 shifted for structures and 3×3 for energies, which are extrapolated from a Gaussian smearing of 0.2 eV. Each energy had a search for lower electronic states. rev-vdW-DF2's also tested for a magnet, and the other methods have spin only where it found one. Free molecules and solids were relaxed in rev-vdW-DF2 too, in cells and meshes of their own, and each method has one cutoff for them and the slab. Atoms count as bonded within 1.22 times the sum of their covalent radii plus 0.1 Å, and hollows of different stacking aren't told apart. Wavenumbers are with the slab held still, so by the reduced mass the stretch of a bond to one of its atoms is too low, by up to about half where that atom is much the lighter.", "search": "The learned potential PET-MAD relaxed 112 starts, which were made by docking it at random sites. It then tried 96 changes to the lowest. Another learned potential relaxed 144 more starts. DFT relaxed 4 of the proposed structures.", "known_errors": ["Against 9 binding energies of H, O and small molecules on Ru, Rh and Ir, derived from measurements, the mean absolute error was 0.33 eV (29% of the mean size) in rev-vdW-DF2, 0.49 (43%) in r²SCAN+rVV10, 0.33 (29%) in optB88-vdW and 0.29 (25%) in RPBE. In rev-vdW-DF2, all of them were too strong. RPBE's error is mostly that of NH₃ and two alkanes, which it binds too weakly or not at all. In rev-vdW-DF2, 7 differences between them of over 0.2 eV (0.61 on average) were 25% off, and 100% had the right sign. So rev-vdW-DF2 missed our pass mark (0.2 eV and 25%, with differences under 50% off and 85% right in sign). Trends between faces are barely tested. No measured case had a halogen, a precursor or a large ligand, or was on Mo or a compound.", "A random 75 early fragments were searched again, about three times as hard and from another seed. In rev-vdW-DF2 that found a state over 0.1 eV lower (3% of a mean formation energy) in 6 of them, by at most 0.8 eV. The larger ones among them had had about 50 to 65 starts on PET-MAD, where later ones have 112."], "first_starts_that_became_something_else_on_PET-MAD": {"[C]1[CH][CH][CH]2[CH2][C]12*": 1, "[CH]1[CH][C]2[CH2][C]2[CH]1*": 1}, "formation_energy_eV": {"reaction": "6 CH4(g) → cyclo[C(CH2)CCHCHCH]* + 9.5 H2(g)", "rev-vdW-DF2": 5.62, "r²SCAN+rVV10": 6.46, "optB88-vdW": 5.47, "RPBE": 7.34, "range": "1.87 eV, 30% of their mean size (0.99 eV without RPBE)", "signs": "agree"}, "in_rev-vdW-DF2": {"bonded": "C to 2 Sc (×2); C to 1 Sc (×4)", "bonds_to_the_slab_Å": {"C1–Sc(s)": [2.39, 2.6], "C4–Sc(s)": [2.67], "C5–Sc(s)": [2.3, 2.47], "C6–Sc(s)": [2.41], "C8–Sc(s)": [2.48], "C10–Sc(s)": [2.63]}, "own_bonds_Å": {"C1–C4": 1.5, "C4–C5": 1.47, "C5–C6": 1.44, "C6–C8": 1.42, "C4–C10": 1.42, "C8–C10": 1.42}, "bader_charge_e": -1.77, "bader_charges_e": {"C1": -0.44, "C4": -0.13, "C5": -0.56, "C6": -0.18, "C8": -0.19, "C10": -0.17}, "work_function_eV": {"clean": 2.93, "with_it": 3.56}, "d_band_centre_of_the_bonded_atoms_when_clean_eV": 1.38, "largest_move_of_a_slab_atom_Å": 0.41, "wavenumbers_cm-1": "100 129 154 212 266 298 334 410 484 587 629 647 731 771 816 827 905 969 1010 1022 1048 1105 1186 1222 1326 1355 1371 1403 2784 2847 3075 3095 3113", "poses_and_their_eV_above_it_on_the_structures_mesh": [["C to 2 Sc (×2); C to 1 Sc (×4)", 0.0], ["C to 2 Sc (×2); C to 1 Sc (×4)", 0.27], ["C to 2 Sc (×3); C to 1 Sc (×3)", 0.38], ["C to 1 Sc (×4); C to 1 Sc and 1 Si", 0.47]], "structure_Å": "C1 0.00 0.00 1.91; H2 0.14 -0.88 2.58; H3 0.77 0.73 2.26; C4 -1.35 0.60 2.12; C5 -1.74 2.00 1.89; C6 -3.07 2.09 2.44; H7 -3.65 3.00 2.52; C8 -3.55 0.81 2.83; H9 -4.51 0.58 3.28; C10 -2.48 -0.11 2.63; H11 -2.49 -1.17 2.91; Sc(s) 1.69 0.81 0.11; Sc(s) -0.56 -1.54 0.17; Sc(s) -3.33 0.90 0.36; Sc(s) -1.10 3.46 0.24"}, "run_times": ["a search for a fragment's poses with the learned potential PET-MAD (75 atoms): 867 s on 16 vCPUs (Intel Xeon).", "relaxations with a learned potential, and not DFT (75 atoms): 28 s on one shared H100.", "rev-vdW-DF2 relaxation of a slab, 5 runs (64 to 75 atoms): 66 to 183 s each on 16 vCPUs (Intel Xeon).", "rev-vdW-DF2 single point on a slab, with a search for lower electronic states, 3 runs (64 to 75 atoms): 26 to 358 s each on 16 vCPUs (AMD EPYC, Intel Xeon).", "r²SCAN+rVV10 single point on a slab, with a search for lower electronic states, 2 runs (64 to 75 atoms): 99 to 213 s each on 16 vCPUs (AMD EPYC, Intel Xeon).", "optB88-vdW single point on a slab, with a search for lower electronic states, 2 runs (64 to 75 atoms): 34 to 39 s each on 16 vCPUs (AMD EPYC).", "RPBE single point on a slab, with a search for lower electronic states, 2 runs (64 to 75 atoms): 28 to 48 s each on 16 vCPUs (AMD EPYC, Intel Xeon).", "rev-vdW-DF2 force constants of an adsorbate by finite differences in the DFT code, 2 runs (75 atoms): 556 to 2,131 s each on 16 vCPUs (AMD EPYC, Intel Xeon)."]}